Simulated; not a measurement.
{"formula": "Y4MnS7", "space_group": "Cm", "property": "Raman spectrum", "method": {"name": "harmonic modes at Γ, from force constants by displacements in r²SCAN, and Born charges and Raman tensors by perturbation theory in PBEsol, with Placzek's formula for a powder's areas at 532 nm and 300 K, off resonance", "program": "The DFT code, with our own scripts for the modes, their symmetries and their areas", "known_error": "In our tests on 11 magnets with a gap, ten of them with a U, half of 62 measured Raman lines were met within 1.2%, and nine in ten within 3.8%."}, "notes": ["Strongest means of largest area. Widths aren't calculated, and a narrow line may stand taller.", "At third order the DFT code takes a magnet only in a GGA without a U, whose gap is usually far too narrow, and the response may then be several times too large. So the lines' areas, the permittivity and any longitudinal frequency are unsettled, and nothing that rests on them counts as a value.", "Only a few kinds of bond are examined in naming a mode's motion, so it may also stretch others.", "The magnetic order has less symmetry than the atoms, and the modes are averaged over its domains, so any splitting that it causes is left out.", "Scattering by magnons is left out.", "Wavevectors q are in the reciprocal axes of the conventional cell.", "The remaining notes are on the crystal's structure and ground state.", "r²SCAN can choose the wrong magnetic order, or give one to a crystal that really has none."], "caution": "Some of these results are doubtful; see the notes after them.", "structure": {"cell": {"a": 12.553, "b": 3.806, "c": 11.473, "beta": 105.22}, "sites": [["Y", "2a", 0, 0, 0], ["Y", "2a", 0.1179, 0, 0.4387], ["Y", "2a", 0.3073, 0, 0.2023], ["Y", "2a", 0.6929, 0, 0.7967], ["Mn", "2a", 0.8893, 0, 0.5846], ["S", "2a", 0.0368, 0, 0.7822], ["S", "2a", 0.2724, 0, 0.6525], ["S", "2a", 0.3393, 0, 0.9534], ["S", "2a", 0.5041, 0, 0.5167], ["S", "2a", 0.6602, 0, 0.0578], ["S", "2a", 0.7483, 0, 0.3667], ["S", "2a", 0.9642, 0, 0.2216]], "relaxed_in": "r²SCAN", "starting_structure": "a calculated one from the Materials Project"}, "values": {"lines_allowed_by_symmetry": 33, "strongest_line_cm-1": null, "strongest_line_percent_of_area": null, "strongest_line_efficiency_1e-9_per_cm_per_sr": null, "total_efficiency_1e-9_per_cm_per_sr": null, "lines": [{"frequency_cm-1": 30, "symmetry": "A′", "area_percent_of_strongest": null, "kinetic_energy_and_motion": "S 54%, Y 43%"}, {"frequency_cm-1": 60, "symmetry": "A″", "area_percent_of_strongest": null, "kinetic_energy_and_motion": "Y 56%, S 23%, Mn 21%"}, {"frequency_cm-1": 82, "symmetry": "A″", "area_percent_of_strongest": null, "kinetic_energy_and_motion": "Y 75%, S 22%"}, {"frequency_cm-1": 92, "symmetry": "A′", "area_percent_of_strongest": null, "kinetic_energy_and_motion": "Y 71%, S 19%"}, {"frequency_cm-1": 93, "symmetry": "A″", "area_percent_of_strongest": null, "kinetic_energy_and_motion": "Mn 61%, Y 33%; stretches Mn–S"}, {"frequency_cm-1": 99, "symmetry": "A″", "area_percent_of_strongest": null, "kinetic_energy_and_motion": "Y 86%"}, {"frequency_cm-1": 105, "symmetry": "A′", "area_percent_of_strongest": null, "kinetic_energy_and_motion": "S 38%, Y 33%, Mn 30%"}, {"frequency_cm-1": 120, "symmetry": "A′", "area_percent_of_strongest": null, "kinetic_energy_and_motion": "Y 63%, S 34%"}, {"frequency_cm-1": 132, "symmetry": "A′", "area_percent_of_strongest": null, "kinetic_energy_and_motion": "Mn 48%, Y 39%"}, {"frequency_cm-1": 134, "symmetry": "A′", "area_percent_of_strongest": null, "kinetic_energy_and_motion": "Y 66%, S 32%"}, {"frequency_cm-1": 151, "symmetry": "A′", "area_percent_of_strongest": null, "kinetic_energy_and_motion": "Y 47%, S 30%, Mn 23%"}, {"frequency_cm-1": 157, "symmetry": "A′", "area_percent_of_strongest": null, "kinetic_energy_and_motion": "Y 54%, S 45%; stretches Y–S"}, {"frequency_cm-1": 161, "symmetry": "A″", "area_percent_of_strongest": null, "kinetic_energy_and_motion": "S 86%"}, {"frequency_cm-1": 168, "symmetry": "A′", "area_percent_of_strongest": null, "kinetic_energy_and_motion": "Mn 45%, S 33%, Y 22%; stretches Mn–S"}, {"frequency_cm-1": 187, "symmetry": "A′", "area_percent_of_strongest": null, "kinetic_energy_and_motion": "S 68%, Y 30%"}, {"frequency_cm-1": 197, "symmetry": "A′", "area_percent_of_strongest": null, "kinetic_energy_and_motion": "S 70%, Y 29%"}, {"frequency_cm-1": 202, "symmetry": "A′", "area_percent_of_strongest": null, "kinetic_energy_and_motion": "S 56%, Y 41%"}, {"frequency_cm-1": 205, "symmetry": "A″", "area_percent_of_strongest": null, "kinetic_energy_and_motion": "S 84%, Y 16%; stretches Y–S"}, {"frequency_cm-1": 209, "symmetry": "A″", "area_percent_of_strongest": null, "kinetic_energy_and_motion": "S 75%, Y 25%; stretches Y–S"}, {"frequency_cm-1": 214, "symmetry": "A″", "area_percent_of_strongest": null, "kinetic_energy_and_motion": "S 81%, Y 19%; stretches Y–S"}, {"frequency_cm-1": 221, "symmetry": "A′", "area_percent_of_strongest": null, "kinetic_energy_and_motion": "S 52%, Y 44%"}, {"frequency_cm-1": 226, "symmetry": "A″", "area_percent_of_strongest": null, "kinetic_energy_and_motion": "S 84%, Y 16%; stretches Y–S"}, {"frequency_cm-1": 242, "symmetry": "A′", "area_percent_of_strongest": null, "kinetic_energy_and_motion": "S 70%, Y 29%; stretches Y–S"}, {"frequency_cm-1": 250, "symmetry": "A″", "area_percent_of_strongest": null, "kinetic_energy_and_motion": "S 93%"}, {"frequency_cm-1": 251, "symmetry": "A″", "area_percent_of_strongest": null, "kinetic_energy_and_motion": "S 99%; stretches Y–S"}, {"frequency_cm-1": 256, "symmetry": "A′", "area_percent_of_strongest": null, "kinetic_energy_and_motion": "S 83%, Y 17%; stretches Y–S"}, {"frequency_cm-1": 271, "symmetry": "A′", "area_percent_of_strongest": null, "kinetic_energy_and_motion": "S 95%; stretches Y–S"}, {"frequency_cm-1": 274, "symmetry": "A′", "area_percent_of_strongest": null, "kinetic_energy_and_motion": "S 88%; stretches Y–S"}, {"frequency_cm-1": 291, "symmetry": "A′", "area_percent_of_strongest": null, "kinetic_energy_and_motion": "S 90%; stretches Y–S"}, {"frequency_cm-1": 307, "symmetry": "A′", "area_percent_of_strongest": null, "kinetic_energy_and_motion": "S 90%; stretches Y–S"}, {"frequency_cm-1": 316, "symmetry": "A′", "area_percent_of_strongest": null, "kinetic_energy_and_motion": "S 90%; stretches Y–S"}, {"frequency_cm-1": 322, "symmetry": "A′", "area_percent_of_strongest": null, "kinetic_energy_and_motion": "S 87%; stretches Y–S"}, {"frequency_cm-1": 332, "symmetry": "A′", "area_percent_of_strongest": null, "kinetic_energy_and_motion": "S 93%; stretches Y–S"}], "optical_modes_by_where_symmetry_allows_them": {"Raman and infrared": "22A′ + 11A″"}, "mean_electronic_permittivity_in_PBEsol": null}, "ground_state": {"method": "r²SCAN", "program": "dft", "energy_above_hull_meV_per_atom": 34, "magnetic_order": "antiferromagnetic"}, "notes_on_the_results": {"notes": ["Those differ slightly, which adds to the error of any difference between the runs, and can by itself fail a check.", "Its lines under 50 cm⁻¹ aren't counted among the strongest, in the shares or in the efficiencies. They lie close to the laser's own line, and their areas go nearly as the inverse square of an unsure frequency. As calculated, and in percent of the strongest line above 50 cm⁻¹, the area is 4 at 30 cm⁻¹.", "By the unsettled areas, the line of largest area above 50 cm⁻¹, at 332 cm⁻¹ and of symmetry A′, has an efficiency of 2752 × 10⁻⁹ per cm and steradian, and 36% of the area of all the transverse lines above 50 cm⁻¹. Together, they have 7711 × 10⁻⁹ per cm and steradian.", "In the vibration at 332 cm⁻¹, with the largest move of an atom taken as 0.1 Å, the first-order changes of length include 0.00 to +0.08 Å for Mn–S (2.52 to 2.66 Å long, and changing most at 2.52) and −0.11 to +0.09 Å for Y–S (2.66 to 3.13 Å long, and changing most at 2.66).", "For the three strongest lines above 50 cm⁻¹ by the unsettled areas, the sites with at least 15% of the kinetic energy are: S1 (39%) and S7 (27%) in the A′ line at 332 cm⁻¹; S2 (32%), S3 (25%) and S1 (25%) in the A′ line at 307 cm⁻¹; S4 (31%) and S7 (25%) in the A′ line at 322 cm⁻¹. An element's sites are numbered in the structure's order.", "With a least direct gap of only 0.72 eV in PBEsol, the Raman strengths are rough, and in our test a gap of 1.2 eV gave ZnO the wrong strongest line. They grow fast as a gap narrows, so any error in the gap shows in them, and a laser of 2.33 eV that is near the real gap, or above it, gives other strengths, by resonance.", "Polar modes are given at their transverse frequencies, with only the Raman area that is scattered within about 15 cm⁻¹ of those. Their longitudinal and oblique waves scatter at other frequencies, up to 341 cm⁻¹, and are left out of the lines, the total and the shares.", "Its harmonic spectrum, by frozen waves, has a mode of 11i cm⁻¹ at the zone-boundary point q = (1, 0, 0), so the crystal may distort at 0 K, and all of this is for the undistorted structure.", "The remaining notes are on the crystal's structure and ground state.", "Without a U, the gap in r²SCAN of a compound with moments on an open d shell can be several times too narrow."]}, "run_times": {"this_property": ["r²SCAN finite-difference Γ-point phonons with their ground state (24 atoms, 60 k-points, spin-polarised): 33 min on 16 vCPUs (AMD EPYC 9R45).", "r²SCAN finite-difference Γ-point phonons with their ground state (24 atoms, 192 k-points, spin-polarised): 4.4 h on 16 vCPUs (AMD EPYC).", "PBEsol single point (24 atoms, 18 k-points, spin-polarised): 41 s on 4 vCPUs (Intel Xeon).", "PBEsol single point, 2 runs (24 atoms, spin-polarised): 36 s (60 k-points) and 74 s (90 k-points) on 16 vCPUs (Intel Xeon).", "PBEsol DFPT Raman tensors and χ⁽²⁾ with their ground state (24 atoms, 24 k-points, 144-point k-mesh for the field's response in a reduced basis, spin-polarised): 65 min on 32 vCPUs (Intel Xeon).", "PBEsol DFPT permittivity and Born charges with their ground state (24 atoms, 60 k-points, further k-points of its own for the field's response, spin-polarised): 8.2 min on 16 vCPUs (Intel Xeon).", "PBEsol single point with band energies, 3 runs (24 atoms, 90 k-points, spin-polarised): from 65 s (bands at 53 k-points) to 2.3 min (bands at 143 k-points) on 16 vCPUs (Intel Xeon), summing to 4.8 min.", "Together these used 118 vCPU-hours."]}}